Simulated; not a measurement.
{"formula": "Ba3CrTi2O9", "space_group": "C2/m", "property": "electronic permittivity and Born charges", "method": {"name": "HSE06 perturbation theory, with the ions held, on the structure from r²SCAN+U (U = 1 eV on Cr and 1.4 eV on Ti), in its magnetic order", "program": "dft", "known_error": "In our tests of HSE06 on 15 magnetic insulators, beside four in which it gave no value or didn't finish, the electronic permittivity was typically 6% from the measured one, and no crystal's mean error was much over 10%, except in two compounds of Eu, whose values were 20 and 51% too high."}, "notes": ["The indices and the reflectance, at normal incidence, hold well below the gap and above the vibrations, and the polarisability is by Clausius and Mossotti's relation. A single permittivity is a mean over directions, and the single index and the reflectance follow from the mean electronic permittivity. The principal indices are listed lowest first, and the birefringence is their spread.", "Tensors have x along a and y in the plane of a and b, and a Born tensor is that of the atom at its site's listed position, with a row for each direction of the field. An element's sites are numbered in the structure's order.", "The remaining notes are on the crystal's structure and ground state.", "r²SCAN+U can choose the wrong magnetic order, or give one to a crystal that really has none.", "With a U, an order of the d orbitals can distort a crystal far more than it really does."], "caution": "Some of these results are doubtful; see the notes after them.", "values": {"electronic_permittivity": 5.85, "refractive_index": 2.42, "principal_refractive_indices": [2.347, 2.449, 2.461], "birefringence": 0.114, "reflectance_below_the_gap": 0.172, "electronic_polarisability_Å3_per_formula_unit": 27.8, "electronic_permittivity_tensor": [[5.66, 0, 0.23], [0, 6.06, 0], [0.23, 0, 5.85]], "born_charges_e": [{"site": "Ba1", "mean": 2.76, "tensor": [[2.73, 0, 0.22], [0, 2.63, 0], [-0.1, 0, 2.91]]}, {"site": "Ba2", "mean": 2.74, "tensor": [[2.74, 0, -0.1], [0, 2.82, 0], [0.07, 0, 2.66]]}, {"site": "Cr", "mean": 6.36, "tensor": [[5.6, 0, 0.92], [0, 7.28, 0], [0.94, 0, 6.19]]}, {"site": "Ti", "mean": 7.28, "tensor": [[7.12, 0, 0.19], [0, 7.34, 0], [0.18, 0, 7.37]]}, {"site": "O1", "mean": -3.3, "tensor": [[-4.38, 0, 1.53], [0, -2.18, 0], [1.67, 0, -3.35]]}, {"site": "O2", "mean": -3.32, "tensor": [[-2.62, 1.01, -0.98], [0.95, -3.88, 1.41], [-1.0, 1.57, -3.45]]}, {"site": "O3", "mean": -2.98, "tensor": [[-4.09, 0, 1.55], [0, -1.89, 0], [1.5, 0, -2.95]]}, {"site": "O4", "mean": -3.31, "tensor": [[-2.56, -1.05, -1.0], [-1.1, -4.12, -1.54], [-1.0, -1.46, -3.25]]}]}, "structure": {"cell": {"a": 9.765, "b": 5.601, "c": 6.883, "beta": 90.5}, "sites": [["Ba", "2a", 0, 0, 0], ["Ba", "4i", 0.3336, 0, 0.6647], ["Cr", "2c", 0, 0, 0.5], ["Ti", "4i", 0.3311, 0, 0.168], ["O", "2b", 0, 0.5, 0], ["O", "4e", 0.25, 0.25, 0], ["O", "4i", 0.1705, 0, 0.3314], ["O", "8j", 0.0802, 0.2438, 0.6626]], "relaxed_in": "r²SCAN+U (U = 1 eV on Cr and 1.4 eV on Ti)", "starting_structure": "a calculated one from the Alexandria database"}, "ground_state": {"method": "r²SCAN+U", "program": "dft", "energy_above_hull_meV_per_atom": 42, "magnetic_order": "antiferromagnetic"}, "notes_on_the_results": {"notes": ["Where the gap without exact exchange is narrow or closed, as it is here, HSE06's electronic permittivity can be far off.", "The structure's stability wasn't tested in HSE06. In r²SCAN+U a vibration at Γ is imaginary, at 200i cm⁻¹.", "The remaining notes are on the crystal's structure and ground state.", "The crystal's structure is within 0.1 Å of space group P-3m1.", "The crystal's relaxation began in space group P-3m1 with 15 atoms in the primitive cell, and didn't keep that symmetry.", "In our tests on oxides of tetravalent or pentavalent Cr, so narrow a gap in r²SCAN with a U was typically a quarter of HSE06's. So it may be several times too narrow, though the only one that we could set against measurement was too wide."]}, "run_times": {"this_property": ["HSE06 single point (30 atoms, 24 k-points, spin-polarised): 13 min on 16 vCPUs (AMD EPYC).", "HSE06 DFPT permittivity and Born charges with their ground state (30 atoms, 24 k-points, spin-polarised): 44 min on 32 vCPUs (AMD EPYC).", "Together these used 27 vCPU-hours."]}}